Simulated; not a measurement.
{"formula": "Li4CuZnGa2", "space_group": "P-4m2", "property": "plasma frequency and Fermi velocity", "method": {"name": "r²SCAN", "program": "The DFT code and BoltzTraP2 26.3.1", "known_error": "In our tests on 28 metals, its plasma frequencies missed the measured ones by 13% in the median and were mostly too high, most of all in the magnets Fe and FeSn, at 1.7 and 2.6 times the measured."}, "notes": ["BoltzTraP2 interpolated the bands from 1152 irreducible k-points. The sums over the Fermi surface are at 300 K, without spin–orbit coupling. The plasma frequency is Drude's, unscreened. All electrons are taken to have one mean free path λ, which isn't calculated. Correlations that make electrons heavier are left out."], "structure": {"cell": {"a": 4.26, "c": 6.047}, "sites": [["Li", "1a", 0, 0, 0], ["Li", "1c", 0.5, 0.5, 0.5], ["Li", "2g", 0, 0.5, 0.2422], ["Cu", "1b", 0.5, 0.5, 0], ["Zn", "1d", 0, 0, 0.5], ["Ga", "2g", 0, 0.5, 0.7614]], "relaxed_in": "r²SCAN", "starting_structure": "a calculated one from the Open Quantum Materials Database"}, "values": {"plasma_frequency_eV": 7.28, "rms_fermi_velocity_1e5_m_per_s": 10.2, "resistivity_times_mean_free_path_1e-16_ohm_m2": 9.73, "lowest_plasma_frequency_eV": 6.95, "highest_plasma_frequency_eV": 7.45, "resistivity_times_mean_free_path_along_best_axis_1e-16_ohm_m2": 9.28, "resistivity_times_mean_free_path_along_worst_axis_1e-16_ohm_m2": 10.8}, "ground_state": {"method": "r²SCAN", "program": "dft", "energy_above_hull_meV_per_atom": 1, "magnetic_order": "none"}, "notes_on_the_results": {"notes": ["The plasma frequency is 7.45 eV in the ab plane and 6.95 along c, with a root mean square of 7.28. On their own k-mesh, these sums have 0.27 states per eV and atom at the Fermi level.", "The resistivity times λ is 9.28 × 10⁻¹⁶ Ω m² in the ab plane and 10.8 along c, with a harmonic mean of 9.73."]}, "run_times": {"this_property": ["r²SCAN single point with band energies, 2 runs (8 atoms, 392 k-points): 13 s (bands at 75 k-points) and 18 s (bands at 180 k-points) on 4 vCPUs (Intel Xeon).", "r²SCAN single point with band energies, 5 runs (8 atoms, 392 k-points): from 8 s (bands at 432 k-points) to 15 s (bands at 1,152 k-points) on 16 vCPUs (Intel Xeon), summing to 56 s.", "BoltzTraP2, band interpolation and Boltzmann transport, 4 runs (8 atoms): from 11 s (4 bands, 75 irreducible k-points) to 17 s (6 bands, 1,152 irreducible k-points) on 4 vCPUs (Intel Xeon), summing to 53 s.", "Together these used 21 vCPU-minutes."]}}